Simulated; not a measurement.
{"formula": "Zn4In2O7", "space_group": "P6_3/mmc", "property": "relaxed structure and formation energy", "method": {"name": "r²SCAN", "program": "dft", "known_error": "On oxides and halides in our tests, it missed measured formation enthalpies by 0.07 eV per atom and volumes by 1% on average. Its competing phases and elements may have used any of our builds. Put on one zero, their energies agreed within 0.13 meV per atom in nine of ten, but about one magnetic run in fifty ended in another state."}, "notes": ["A learned potential took the relaxation's first steps, and DFT finished it. No distortion of lower symmetry was looked for, except any that an order of spins or orbitals brings, so the crystal may be unstable against one.", "The hull is built from a list of measured and predicted phases of these elements, in the same method. Most of those were relaxed by a learned potential and then loosely by DFT, which in a few left the potential's cell as it was.", "A label such as Zn1 counts that element's sites, in the structure's order.", "The formation energy is relative to hcp Zn, tetragonal In and O₂ molecules.", "Our list of phases has no other structure of this formula, so none was compared.", "The relaxed crystal is itself among the listed phases, one from the Materials Project.", "The gap of an oxide of Zn, Cd, In or tetravalent Sn in r²SCAN is often half the real one."], "structure": {"cell": {"a": 3.388, "c": 33.008}, "sites": [["Zn", "4e", 0, 0, 0.1665], ["Zn", "4f", "1/3", "2/3", 0.0906], ["In", "2a", 0, 0, 0], ["In", "2c", "1/3", "2/3", 0.25], ["O", "2b", 0, 0, 0.25], ["O", "4e", 0, 0, 0.1071], ["O", "4f", "1/3", "2/3", 0.0314], ["O", "4f", "1/3", "2/3", 0.1836]], "relaxed_in": "r²SCAN", "before_relaxation": {"source": "a calculated one from the Alexandria database", "space_group": "P6_3/mmc", "cell": {"a": 3.434, "c": 33.642}, "sites": [["Zn", "4e", 0, 0, 0.1666], ["Zn", "4f", "1/3", "2/3", 0.0902], ["In", "2a", 0, 0, 0], ["In", "2c", "1/3", "2/3", 0.25], ["O", "2b", 0, 0, 0.25], ["O", "4e", 0, 0, 0.1074], ["O", "4f", "1/3", "2/3", 0.0313], ["O", "4f", "1/3", "2/3", 0.1839]]}}, "values": {"formation_energy_eV_per_atom": -1.64, "energy_above_hull_meV_per_atom": 79, "cohesive_energy_eV_per_atom": 3.99, "band_gap_eV": 1.13, "gap_is_direct": true, "least_direct_gap_eV": 1.13, "density_g_per_cm3": 6.11, "volume_Å3_per_atom": 12.62, "magnetic_order": "none", "dimensions_of_bonding": 3, "is_polar": false, "nearest_neighbours_Å": {"Zn–O": 1.95, "In–O": 1.96}, "neighbours": {"Zn1": "5 O (1 at 1.96, 3 at 2.04 and 1 at 2.76 Å) [ZnO₄ tetrahedron, angles 106 to 113°]", "Zn2": "4 O (1 at 1.95 and 3 at 2.03 Å) [ZnO₄ tetrahedron, angles 106 to 113°]", "In1": "6 O at 2.21 Å [InO₆ octahedron, angles 80 to 100°]", "In2": "5 O (3 at 1.96 and 2 at 2.19 Å)", "O1": "3 In at 1.96 Å and 2 Zn at 2.76 Å", "O2": "4 Zn (1 at 1.96 and 3 at 2.03 Å)", "O3": "1 Zn at 1.95 Å and 3 In at 2.21 Å", "O4": "3 Zn at 2.04 Å and 1 In at 2.19 Å"}, "shortest_distances_of_other_pairs_Å": {"Zn–Zn": 3.18, "Zn–In": 3.38, "In–In": 3.39}, "lowest_mixture_of_other_formulas": [{"formula": "ZnO", "space_group": "P6_3mc", "share_of_atoms": 0.615, "formation_energy_eV_per_atom": -1.636, "structure_is_from": "the Materials Project"}, {"formula": "In2O3", "space_group": "Ia-3", "share_of_atoms": 0.385, "formation_energy_eV_per_atom": -1.851, "structure_is_from": "the Materials Project"}], "energy_above_that_mixture_meV_per_atom": 79}, "notes_on_the_results": {"notes": ["Through its 5 O, Zn1 shares edges with 3 In, and corners with 10 Zn (Zn–O–Zn 106 to 180°). Through its 4 O, Zn2 shares corners with 9 Zn (Zn–O–Zn 106 to 113°) and 3 In. Through its 6 O, In1 shares edges with 6 In, and corners with 6 Zn. Through its 5 O, In2 shares edges with 6 Zn, and corners with 6 In (In–O–In 120°).", "No moments survive from a start with parallel spins.", "The band gap is direct, at Γ."]}, "run_times": {"relaxation_and_ground_state": ["The learned potential PET-MAD, first guess at the structure, which DFT may not use (26 atoms): 12 s on 4 vCPUs (AMD EPYC).", "r²SCAN single point (26 atoms, 49 k-points, spin-polarised): 20 s on 4 vCPUs (AMD EPYC).", "r²SCAN single point (26 atoms, 242 k-points): 11 s on 16 vCPUs (AMD EPYC).", "r²SCAN relaxation (26 atoms, 49 k-points, 4 steps): 10 s on 16 vCPUs (AMD EPYC).", "r²SCAN single point with band energies (26 atoms, 49 k-points, bands at 38 k-points): 10 s on 16 vCPUs (AMD EPYC).", "r²SCAN single point with band energies (26 atoms, 49 k-points, bands at 3 k-points): 10 s on 4 vCPUs (AMD EPYC).", "Together these used 11 vCPU-minutes."]}}